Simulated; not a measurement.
{"material": "amorphous SiO₂/largely crystalline HfO₂ with an oxide layer of 75% Al and 25% Ce", "family": "dipole layers between amorphous silica and largely crystalline hafnia", "design": {"dopant": "Al", "codopant": "Ce", "share": 25}, "added_cations_1e14_per_cm2": {"Al": 5.44, "Ce": 1.81}, "method": "Learned potentials made this structure. NEP89 quenched the two films, and PET-MAD relaxed them, and then, with every mass set to 25 u, melted the middle of the stack at 5000 K, held it at 3200 K for 4.5 ps, cooled it to 1400 K in 9 ps and then to 100 K, and relaxed it. r²SCAN at 500 eV (PAW, Γ point, dipole correction) then relaxed it for up to 12 steps, towards 0.12 eV/Å. Atoms tagged 0 stayed where the potentials put them, and those tagged 2 moved as one body. The undoped stacks' and crystalline oxides' values were calculated beforehand in the DFT code, with the same PAW files. A threshold shift is the vacuum step of a blank, which is the same stack with a layer of HfO₂, less this stack's.", "check_against_measurements": "This method missed its check: for six elements, differences between mean shifts were 0.32 V off, where 0.25 was allowed and predicting no change gives 0.44. That supports a large change's direction, and not its size. The other quantities are unchecked. Measured with Al alone, in other stacks: +40 mV for each 10¹⁴/cm² (Suarez-Segovia et al., IEEE Electron Device Letters), and +0.12 V for 0.56 nm of its oxide (Zheng et al., IEEE Transactions on Electron Devices, 2022). No measured shift was compared for Ce.", "limits": "There is no silicon channel, gate metal or fixed charge, and the layer was put at the interface by hand. The potentials have no explicit long-range electrostatics. PET-MAD's energies favour large dipoles more than r²SCAN's do, so it probably exaggerates differences between layers. The slab's free faces can set its gap. The melt's height is fixed by an assumed volume for each oxide, which the added thickness mostly repeats.", "note": "This is one small glass. Its step scatters from glass to glass by 0.6 to 1.2 V, depending on the layer, so only the mean of many is a prediction. A state's shares are as the DFT code divides it among the atoms, and another division would give other shares.", "zero_of_the_shifts": "The blank only adds HfO₂ to HfO₂, which should shift nothing, yet its vacuum step lies 0.26 ± 0.05 V from that of the stack with no layer, for an unknown cause. So the zero of these shifts is unsure by about that much, and those from the blank were mostly more negative than the measured ones. This layer's mean shift is negative from the blank and positive from the stack with no layer, so the calculation doesn't show which way it moves a threshold.", "threshold_shift_of_all_cells_V": {"mean": -0.021, "standard_error": 0.073, "cells": 122, "mean_from_the_stack_with_no_layer": 0.248}, "r2SCAN": {"vacuum_step_hafnia_less_silica_eV": -1.579, "slab_gap_eV": 1.048, "highest_filled_state_shares": {"O": 0.96, "Si": 0.03, "Hf": 0.0, "Ce": 0.0, "Al": 0.01}, "lowest_empty_state_shares": {"O": 0.04, "Si": 0.0, "Hf": 0.0, "Ce": 0.96, "Al": 0.0}, "threshold_shift_V": -0.275, "largest_force_left_eV_per_angstrom": 0.088, "dopants": {"Al": {"effective_coordination_number": 4.1, "oxygen_bond_angstrom": 1.792, "share_of_its_oxygens_on_Si": 0.48, "share_of_its_oxygens_on_Hf": 0.52}, "Ce": {"effective_coordination_number": 4.37, "oxygen_bond_angstrom": 2.211, "share_of_its_oxygens_on_Si": 0.3, "share_of_its_oxygens_on_Hf": 0.8}}, "Si_O_Si_bridges": 38, "oxygens_on_one_Si": 20, "O_O_bonds": 0}, "structure_from_the_learned_potentials": {"cell_angstrom": [10.5, 10.5, 29.0], "elements": "O O O O O O O O O O Si O O Si O Si O Si Si Si O O Si O Si Si O O O O O O O O O Si Si Si Si O O O O Si Si Si Si O O O O O O Si O Si Si Si O Si Si O O O Si O O O O O O O Hf O O Hf O O O Hf Hf O Hf O Hf Hf Hf Hf O Hf O O Hf O O O Hf Hf Hf O O O O O O O O O O O O Hf Hf O Hf Hf O O O Hf O O Hf O O O O O Hf O O O O O O Hf O O Hf O O O O Hf Ce O Ce O O O O O Al O Al Al Al O O O Al O O Al O", "tags": "000000101001100110010111001110000001011111110011010100101011101010111111111211222211112211212122112222211112221211221211111121212122122122112222111111111111111111111", "positions_angstrom": [[5.554, 1.892, 6.346], [6.562, 4.452, 5.838], [10.26, 9.547, 7.783], [0.335, 1.472, 8.902], [4.855, 10.169, 7.71], [3.696, 0.195, 5.37], [8.071, 3.455, 9.155], [0.95, 10.071, 5.456], [1.358, 4.518, 15.258], [6.982, 8.707, 7.811], [5.445, 3.518, 6.64], [6.796, 9.491, 17.961], [3.562, 1.273, 12.227], [2.313, 3.588, 6.274], [0.058, 5.784, 8.049], [3.502, 7.105, 9.652], [6.776, 5.331, 10.485], [0.138, 5.9, 6.434], [1.889, 1.726, 8.506], [3.461, 5.625, 17.378], [4.656, 7.613, 8.615], [2.426, 6.049, 9.019], [2.632, 5.327, 14.712], [6.93, 1.718, 10.77], [2.177, 0.62, 5.83], [10.296, 10.442, 9.112], [5.664, 1.191, 13.705], [2.81, 1.705, 9.816], [8.051, 2.427, 14.238], [8.821, 9.131, 5.753], [3.919, 3.954, 6.182], [5.776, 3.847, 8.23], [0.394, 7.495, 6.084], [2.238, 0.575, 7.438], [6.264, 9.827, 5.57], [4.068, 0.907, 13.701], [7.304, 8.705, 6.198], [2.922, 2.396, 11.28], [0.846, 5.854, 9.436], [1.382, 8.245, 12.358], [8.713, 0.488, 9.595], [7.426, 9.899, 12.345], [2.696, 8.46, 10.062], [0.105, 3.58, 11.632], [7.601, 5.665, 6.28], [6.919, 4.729, 9.034], [8.307, 2.174, 10.094], [9.494, 2.524, 11.122], [7.612, 5.646, 7.902], [3.984, 6.384, 11.013], [9.173, 5.46, 5.833], [5.185, 8.732, 16.134], [2.057, 3.175, 7.821], [10.387, 9.056, 6.24], [0.473, 9.787, 10.393], [5.102, 0.3, 6.226], [4.093, 5.101, 12.01], [5.566, 8.991, 8.576], [0.498, 4.645, 10.445], [1.25, 8.427, 10.783], [6.71, 1.738, 14.804], [7.103, 7.134, 5.743], [2.934, 5.041, 13.173], [1.957, 2.213, 5.407], [7.907, 8.56, 13.025], [1.336, 4.87, 5.924], [5.902, 9.489, 10.04], [3.742, 9.823, 13.973], [1.47, 2.754, 11.893], [0.373, 7.206, 10.192], [3.847, 3.728, 11.177], [7.347, 0.367, 15.503], [3.255, 8.758, 15.494], [8.333, 4.566, 19.948], [8.308, 6.991, 19.939], [1.304, 7.25, 22.098], [8.379, 8.476, 16.289], [7.723, 5.414, 13.884], [8.303, 5.884, 23.574], [10.054, 4.585, 23.203], [4.806, 2.001, 22.101], [4.806, 5.881, 23.57], [5.175, 8.294, 18.237], [0.856, 6.896, 19.939], [10.178, 0.439, 19.493], [6.662, 5.671, 19.442], [6.552, 9.833, 23.2], [6.556, 4.588, 23.201], [7.909, 7.304, 12.044], [8.472, 8.315, 18.367], [6.552, 8.361, 21.808], [9.943, 6.533, 15.202], [1.303, 1.999, 22.102], [3.571, 7.306, 17.418], [1.302, 8.69, 23.623], [8.301, 0.632, 23.577], [5.221, 2.921, 17.671], [0.478, 7.842, 14.034], [10.051, 9.835, 23.201], [3.054, 3.11, 21.816], [10.054, 3.111, 21.815], [8.3, 8.69, 23.62], [4.807, 3.441, 23.627], [9.579, 1.456, 17.813], [9.825, 6.708, 17.868], [10.16, 9.443, 17.948], [4.854, 1.866, 19.896], [4.8, 0.632, 23.573], [10.054, 8.36, 21.811], [3.053, 8.362, 21.811], [2.357, 6.971, 14.79], [8.303, 7.249, 22.096], [0.141, 5.118, 16.726], [3.813, 5.132, 15.852], [4.802, 7.249, 22.096], [3.055, 4.585, 23.203], [4.681, 9.87, 19.347], [1.304, 5.88, 23.571], [5.2, 7.112, 19.835], [6.622, 0.408, 19.532], [5.454, 5.294, 12.792], [6.769, 1.705, 18.074], [7.998, 6.493, 15.589], [1.885, 5.627, 17.679], [8.304, 3.442, 23.627], [6.807, 4.187, 18.057], [10.051, 5.832, 21.615], [0.865, 1.361, 15.877], [8.304, 1.998, 22.103], [2.857, 10.052, 16.991], [1.303, 3.439, 23.63], [3.046, 0.583, 21.616], [8.38, 1.798, 20.033], [3.054, 5.834, 21.616], [10.049, 0.583, 21.618], [3.07, 0.788, 19.466], [4.803, 8.689, 23.624], [6.551, 0.583, 21.616], [8.479, 3.104, 18.496], [1.294, 1.731, 19.942], [1.3, 0.63, 23.575], [6.555, 5.833, 21.613], [6.556, 3.112, 21.814], [3.052, 9.836, 23.201], [9.8, 0.172, 15.901], [10.23, 4.233, 18.494], [1.399, 8.026, 18.352], [3.374, 1.71, 14.897], [7.007, 8.063, 14.354], [5.866, 2.67, 15.838], [3.321, 2.003, 17.734], [10.009, 4.228, 12.983], [7.041, 10.5, 10.801], [4.452, 4.817, 18.34], [2.556, 1.231, 16.324], [6.817, 9.236, 15.772], [6.98, 5.833, 12.181], [9.364, 8.947, 13.715], [8.419, 9.788, 19.795], [1.081, 9.094, 15.39], [9.816, 5.688, 19.74], [1.593, 9.769, 19.547], [6.87, 6.859, 17.673], [8.764, 4.0, 14.191], [8.82, 4.427, 16.014]]}, "structure_after_r2SCAN": {"cell_angstrom": [10.5, 10.5, 29.0], "elements": "O O O O O O O O O O Si O O Si O Si O Si Si Si O O Si O Si Si O O O O O O O O O Si Si Si Si O O O O Si Si Si Si O O O O O O Si O Si Si Si O Si Si O O O Si O O O O O O O Hf O O Hf O O O Hf Hf O Hf O Hf Hf Hf Hf O Hf O O Hf O O O Hf Hf Hf O O O O O O O O O O O O Hf Hf O Hf Hf O O O Hf O O Hf O O O O O Hf O O O O O O Hf O O Hf O O O O Hf Ce O Ce O O O O O Al O Al Al Al O O O Al O O Al O", "tags": "000000101001100110010111001110000001011111110011010100101011101010111111111211222211112211212122112222211112221211221211111121212122122122112222111111111111111111111", "positions_angstrom": [[5.554, 1.892, 6.346], [6.562, 4.452, 5.838], [10.26, 9.547, 7.783], [0.335, 1.472, 8.902], [4.855, 10.169, 7.71], [3.696, 0.195, 5.37], [8.093, 3.471, 9.172], [0.95, 10.071, 5.456], [1.566, 4.549, 15.221], [6.982, 8.707, 7.811], [5.445, 3.518, 6.64], [7.063, 9.572, 17.914], [3.772, 1.322, 12.142], [2.313, 3.588, 6.274], [0.058, 5.784, 8.049], [3.5, 7.104, 9.618], [6.779, 5.333, 10.484], [0.138, 5.9, 6.434], [1.889, 1.726, 8.506], [3.681, 5.726, 17.266], [4.656, 7.613, 8.615], [2.45, 6.019, 9.004], [2.804, 5.391, 14.641], [6.967, 1.738, 10.802], [2.177, 0.62, 5.83], [10.296, 10.442, 9.112], [5.902, 1.268, 13.655], [2.84, 1.7, 9.793], [8.262, 2.488, 14.281], [8.821, 9.131, 5.753], [3.919, 3.954, 6.182], [5.776, 3.847, 8.23], [0.394, 7.495, 6.084], [2.238, 0.575, 7.438], [6.264, 9.827, 5.57], [4.315, 0.943, 13.593], [7.304, 8.705, 6.198], [3.024, 2.412, 11.234], [0.876, 5.82, 9.421], [1.533, 8.269, 12.305], [8.72, 0.5, 9.604], [7.535, 9.888, 12.262], [2.674, 8.463, 9.956], [0.206, 3.549, 11.616], [7.601, 5.665, 6.28], [6.919, 4.729, 9.034], [8.336, 2.201, 10.121], [9.543, 2.526, 11.143], [7.612, 5.646, 7.902], [4.022, 6.435, 10.988], [9.173, 5.46, 5.833], [5.429, 8.838, 16.056], [2.057, 3.175, 7.821], [10.387, 9.056, 6.24], [0.439, 9.751, 10.392], [5.102, 0.3, 6.226], [4.176, 5.138, 11.947], [5.566, 8.991, 8.576], [0.576, 4.575, 10.4], [1.271, 8.412, 10.74], [6.901, 1.8, 14.803], [7.103, 7.134, 5.743], [3.004, 5.099, 13.095], [1.957, 2.213, 5.407], [8.05, 8.555, 12.916], [1.336, 4.87, 5.924], [5.923, 9.509, 10.031], [4.038, 9.842, 13.84], [1.569, 2.711, 11.885], [0.408, 7.143, 10.238], [3.915, 3.766, 11.118], [7.565, 0.433, 15.472], [3.514, 8.807, 15.356], [8.649, 4.731, 19.842], [8.6, 7.153, 19.857], [1.609, 7.411, 22.007], [8.624, 8.569, 16.195], [7.839, 5.434, 13.874], [8.609, 6.046, 23.482], [10.359, 4.746, 23.111], [5.112, 2.162, 22.01], [5.112, 6.043, 23.479], [5.422, 8.425, 18.157], [1.165, 7.057, 19.838], [10.451, 0.602, 19.399], [6.966, 5.822, 19.39], [6.857, 9.995, 23.109], [6.862, 4.75, 23.11], [8.011, 7.274, 11.974], [8.756, 8.448, 18.276], [6.858, 8.523, 21.717], [10.124, 6.578, 15.128], [1.608, 2.161, 22.011], [3.844, 7.397, 17.324], [1.608, 8.851, 23.532], [8.607, 0.793, 23.486], [5.44, 2.998, 17.702], [0.649, 7.924, 13.988], [10.357, 9.997, 23.11], [3.36, 3.272, 21.725], [10.359, 3.273, 21.723], [8.606, 8.852, 23.529], [5.113, 3.603, 23.536], [9.828, 1.584, 17.692], [10.109, 6.83, 17.816], [10.429, 9.59, 17.837], [5.14, 2.025, 19.778], [5.106, 0.793, 23.481], [10.359, 8.522, 21.72], [3.359, 8.524, 21.719], [2.523, 7.038, 14.748], [8.609, 7.411, 22.004], [0.368, 5.211, 16.654], [4.023, 5.232, 15.74], [5.108, 7.411, 22.005], [3.36, 4.746, 23.112], [4.937, 10.011, 19.25], [1.61, 6.042, 23.48], [5.485, 7.246, 19.746], [6.92, 0.52, 19.447], [5.52, 5.329, 12.776], [7.069, 1.807, 18.006], [8.178, 6.572, 15.543], [2.1, 5.8, 17.556], [8.61, 3.604, 23.536], [6.992, 4.28, 18.092], [10.356, 5.994, 21.524], [1.122, 1.47, 15.83], [8.609, 2.16, 22.011], [3.092, 10.077, 16.852], [1.608, 3.6, 23.539], [3.352, 0.745, 21.525], [8.703, 1.946, 19.935], [3.359, 5.996, 21.525], [10.355, 0.744, 21.526], [3.338, 0.916, 19.409], [5.109, 8.851, 23.533], [6.856, 0.745, 21.525], [8.736, 3.26, 18.393], [1.572, 1.871, 19.853], [1.606, 0.792, 23.484], [6.861, 5.995, 21.522], [6.862, 3.273, 21.722], [3.358, 9.998, 23.11], [10.038, 0.316, 15.828], [10.53, 4.334, 18.424], [1.664, 8.169, 18.211], [3.59, 1.715, 14.788], [7.197, 8.081, 14.297], [6.04, 2.703, 15.842], [3.556, 2.043, 17.65], [10.162, 4.241, 12.969], [7.099, 10.519, 10.737], [4.602, 4.879, 18.244], [2.821, 1.273, 16.238], [7.06, 9.296, 15.669], [7.055, 5.835, 12.162], [9.516, 8.93, 13.572], [8.72, 9.926, 19.703], [1.272, 9.23, 15.273], [10.133, 5.833, 19.637], [1.868, 9.905, 19.429], [7.154, 6.944, 17.573], [8.936, 4.07, 14.189], [9.004, 4.496, 16.029]]}, "run_times": ["melt and quench of 2 cells with the learned potential PET-MAD, 64 runs (165 atoms): 2,062 to 5,563 s each on 4 vCPUs (AMD EPYC, Intel Xeon).", "r²SCAN relaxation, 128 runs (165 atoms): 349 to 7,947 s each on 16 vCPUs (AMD EPYC, Intel Xeon).", "HSE06 single point, 4 runs (165 atoms): 695 to 924 s each on 16 vCPUs (AMD EPYC)."]}